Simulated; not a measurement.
{"formula": "AgGeSiP3", "space_group": "Cm", "property": "point defect", "of": {"defect": "As on Si's site"}, "method": {"name": "r²SCAN supercell at one k-point, searched from several starting structures in PBEsol, corrected for its size, and set against HSE06's band edges", "program": "VASP 6.6.1, with our DFT code for the band edges and the permittivity, and pydefect 0.10.1 for the correction", "known_error": "Twenty donors' levels were 0.15 eV from measured ones on average, but the seven deeper than 0.1 eV were 0.4 off and the worst 1.4; formation energies were 0.5 eV off for Schottky and Frenkel pairs, nearly all in halides, and a like calculation of neutral oxygen vacancies was 0.8 eV off; those tests had no host whose gap r²SCAN closes."}, "notes": ["Charges from +1 to −3 were calculated, in a supercell of 54 atoms whose images lie 11.3 Å apart. There, at one mean-value k-point, away from Γ, VASP relaxed 20 defect structures with PBEsol, and then, with r²SCAN, the best at each charge that the defect held. A relaxation stops, often at its first step in the second functional, once it is predicted to gain under 4 meV more in the first or 8 meV in the second, and that gain is counted. One that runs out of steps may have up to 50 meV left. The size correction (after Kumagai and Oba) uses a static permittivity of 12.0 to 12.7 by axis, from our DFT code's perturbation theory with r²SCAN. That functional gives this crystal next to no gap, so the permittivity is a rough one, from a coarse k-mesh that avoids the points of high symmetry, and with the response to a field in HSE06."], "caution": "Some of these results are doubtful; see the notes after them.", "values": {"host_band_gap_eV": 0.31, "stable_charges": [0, -1], "transition_levels": [{"charges": "0/-1", "above_valence_band_eV": 0.04, "below_conduction_band_eV": 0.27, "kind": "shallow acceptor"}], "formation_energy_with_fermi_level_at_valence_band_top_eV": {"0": 1.5, "-1": 1.55, "-2": 2.3, "-3": 3.01}, "formation_energy_with_fermi_level_in_mid_gap_eV": 1.39, "growth_for_these_energies": {"favours_the_defect": "most", "chemical_potentials_from_elements_at_0_K_eV": {"As": -0.08, "Si": -0.35}, "in_equilibrium_with": ["the phases into which the crystal would decompose, in its place", "solid SiP₂ from the Materials Project", "solid Ag₃Ge₅P₆ from the Materials Project", "solid Ag₃GeP₇ (structure by analogy)", "solid AgSi₂P₃ from our own calculations", "solid GeAs from the Materials Project"]}}, "structure": {"cell": {"a": 12.743, "b": 3.753, "c": 5.608, "beta": 115.89}, "sites": [["Ag", "2a", 0, 0, 0], ["Ge", "2a", 0.3336, 0, 0.3368], ["Si", "2a", 0.6635, 0, 0.665], ["P", "2a", 0.1735, 0, 0.9139], ["P", "2a", 0.5033, 0, 0.2928], ["P", "2a", 0.8218, 0, 0.5803]], "relaxed_in": "r²SCAN", "starting_structure": "a calculated one from the Open Quantum Materials Database"}, "ground_state": {"method": "r²SCAN", "program": "our DFT code", "energy_above_hull_meV_per_atom": 22, "magnetic_order": "none"}, "notes_on_the_results": {"notes": ["Aligned by the mean electrostatic potential, HSE06's valence-band top lies 0.24 eV below r²SCAN's, and its conduction-band bottom 0.15 eV above r²SCAN's, whose bands overlap by 0.08 eV with the supercell's settings. Since its bands meet or nearly do, r²SCAN's edges needn't be the same states as HSE06's, so whatever rests on them is rough. Unless it is said below, a deep level stays put while those edges move, so its depth changes by that edge's shift.", "The level (0/−1) is shallow: no deeper state of its hole was found by a search that began in PBEsol, and a hydrogen-like model with a calculated band mass of 0.51 free-electron masses binds it by roughly 0.045 eV. No positive state was found to be stable in the gap (though the crossing (+1/−1) lies only 0.30 eV inside the valence band).", "At a charge of −1, it has 4 P at 2.30 to 2.61 Å, where Si had 4 P at 2.19 to 2.31 Å, and lies 0.3 Å off the site.", "At a charge of +1 it or the atoms near it can rearrange, but the best such structure that was found misses being stable by 0.64 eV where it comes nearest: it has 4 P at 2.25 to 2.53 Å, where Si had 4 P at 2.19 to 2.31 Å.", "These energies put the crystal 22 meV per atom above its competing phases of other formulas, which is within the functional's error, so it is taken as level with them, which narrows the chemical potentials' range or fixes them.", "These numbers aren't settled, and are only for information. With the Fermi level at the valence-band top, the formation energy came out at 2.15 eV at a charge of +1.", "With so narrow a gap in r²SCAN the bands are far from parabolic, so the band mass is rough, and so is a shallow level's depth. Only the nearest neighbours are listed, so longer bonds may be left out.", "The remaining notes are on the crystal's structure and ground state.", "The ground state's bands, in r²SCAN, touch or overlap only slightly, and that functional can close a real gap."]}, "run_times": {"this_property": ["Our DFT code, r²SCAN single point (6 atoms, 72 k-points): 7 s on 4 vCPUs (Intel Xeon Platinum 8375C).", "Our DFT code, HSE06 single point with band energies, 2 runs (6 atoms, 135 k-points): 49 s (bands at 5 k-points) and 71 s (bands at 4 k-points) on 16 vCPUs (AMD EPYC).", "Our DFT code, r²SCAN single point with band energies (6 atoms, 144 k-points, bands at 4 k-points): 8 s on 4 vCPUs (Intel Xeon 6975P-C).", "Our DFT code, r²SCAN DFPT permittivity and Born charges with their ground state (6 atoms, 72 k-points): 14 s on one H100 GPU.", "Our DFT code, HSE06 DFPT permittivity and Born charges with their ground state (6 atoms, 72 k-points): 8.4 min on 16 vCPUs (Intel Xeon 6975P-C).", "Our DFT code, r²SCAN DFPT Γ-point phonons with their ground state (6 atoms, 72 k-points): 19 min on 4 vCPUs (Intel Xeon Platinum 8259CL).", "pydefect, finite-size charge corrections, 21 runs: 2 to 3 s each on 4 vCPUs (AMD EPYC), summing to 45 s.", "Its runs, timed or not, include those on the perfect crystal, and any on an element, but not those behind its hull of competing phases."]}}